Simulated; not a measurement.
{"formula": "CuAlTe2", "space_group": "I-42d", "property": "point defect", "of": {"defect": "interstitial Te"}, "method": {"name": "DD-RSH-CAM supercell at one k-point, with the atoms held where r²SCAN+rVV10 left them after a search in PBEsol, and corrected for its size", "program": "VASP 6.6.1, with our DFT code for the band gap and the permittivities, and pydefect 0.10.1 for the correction", "known_error": "This sort of defect wasn't checked systematically, but donors' levels deeper than 0.1 eV were 0.4 eV from measured ones on average, and anion vacancies' 0.2 eV."}, "notes": ["Charges from +2 to −2 were calculated, in a supercell of 48 atoms whose images lie 11.2 Å apart. There, at one mean-value k-point, away from Γ, VASP relaxed 17 defect structures with PBEsol, and then, with r²SCAN+rVV10, the best at each charge that the defect held. A relaxation stops, often at its first step in the second functional, once it is predicted to gain under 4 meV more in the first or 8 meV in the second, and that gain is counted. One that runs out of steps may have up to 50 meV left. The size correction (after Kumagai and Oba) uses a static permittivity of 9.9 to 10.3 by axis.", "Only its likeliest places were calculated, so a lower one may have been missed. Only the nearest neighbours are listed, so longer bonds may be left out.", "The remaining notes are on the crystal's structure and ground state.", "r²SCAN+rVV10 puts Cu's and Ag's filled d levels too high, so such a compound's gap is typically 0.6 to 1.1 eV too narrow, and can close.", "With spin–orbit coupling a gap in r²SCAN+rVV10 is usually too narrow, so it needn't be nearer the real one than the gap without."], "values": {"host_band_gap_eV": 2.58, "stable_charges": [0, -2], "further_charges_may_be_stable": true, "transition_levels": [{"charges": "0/-2", "above_valence_band_eV": 1.88, "below_conduction_band_eV": 0.7}]}, "structure": {"cell": {"a": 6.014, "c": 11.955}, "sites": [["Cu", "4a", 0, 0, 0], ["Al", "4b", 0, 0, 0.5], ["Te", "8d", 0.2408, 0.25, 0.125]], "relaxed_in": "r²SCAN+rVV10", "starting_structure": "a calculated one from the Materials Project"}, "ground_state": {"method": "r²SCAN+rVV10", "program": "our DFT code", "energy_above_hull_meV_per_atom": 0, "magnetic_order": "none"}, "notes_on_the_results": {"notes": ["VASP then ran DD-RSH-CAM on five of the defect's structures and on the perfect cell, with the atoms held. Those are the states that were stable in r²SCAN or might become so, and the hybrid hasn't tested any other charge. The valence-band top is the perfect cell's highest level, moved by r²SCAN's step from its k-point to the true top, and the gap of 2.6 eV is DD-RSH-CAM's by our DFT code. These values leave out spin–orbit coupling, which narrows the ground state's gap by 0.16 eV. DD-RSH-CAM's share of exact exchange falls from 100% at short range to 12% at long range, which is the inverse of the crystal's electronic permittivity, and is half way between at 0.4 Å. In our tests DD-RSH-CAM gives Cu₂O its measured gap, but makes those of CuCl, CuBr and CuI 0.5 to 0.8 eV too wide.", "As the Fermi level rises through the gap, the defect's charge goes from 0 to −2. (0/−2) lies 1.88 eV above the valence-band top and 0.70 eV below the conduction-band bottom. It takes more than one electron at once, but there the charge −1 lies 0.08 eV higher, so near that a negative U isn't shown. No positive state was found to be stable in the gap (though the crossing (+1/0) lies only 0.01 eV inside the valence band).", "Counting from the valence-band top, the study from r²SCAN+rVV10's energies, in HSE06's gap of 2.3 eV, has (+1/0) at 0.08 eV; (0/−1) at 1.49 eV; (−1/−2) at 1.86 eV. That puts (+1/0) 2.18 eV, (0/−1) 0.77 eV and (−1/−2) 0.40 eV below HSE06's conduction-band bottom.", "At a charge of −2, it has 1 Cu at 2.52 Å, 3 Al at 2.58 to 3.00 Å and 1 Te at 3.08 Å, and one Te atom has moved 1.1 Å away from it. At a charge of 0, it has 2 Al at 2.50 to 2.85 Å and 1 Te at 2.75 Å, and one Te atom has moved 1.1 Å away from it."]}, "run_times": {"this_property": ["Our DFT code, r²SCAN DFPT permittivity and Born charges with their ground state (8 atoms, 75 k-points, 7×7×7 k-mesh for the density and further k-points of its own for the field's response): 2.1 min on 4 vCPUs (AMD EPYC).", "Our DFT code, RPA@r²SCAN dielectric matrix at one q-point with its ground state (8 atoms, 4 k-points, 902 empty bands, 150 eV screening cutoff): 19 s on 16 vCPUs (AMD EPYC).", "Our DFT code, DD-RSH-CAM single point (8 atoms, 75 k-points): 27 s on 16 vCPUs (AMD EPYC).", "Our DFT code, DD-RSH-CAM's screened stand-in single point with band energies (8 atoms, 75 k-points, bands at 4 k-points): 84 s on 16 vCPUs (Intel Xeon).", "Our DFT code, r²SCAN single point, 2 runs (8 atoms): 8 s (75 k-points) and 12 s (200 k-points) on 4 vCPUs (AMD EPYC).", "Our DFT code, r²SCAN single point with band energies, 3 runs (8 atoms): from 6 s (5×5×5 k-mesh, bands at 4 k-points) to 10 s (75 k-points, bands at 49 k-points) on 4 vCPUs (AMD EPYC), summing to 23 s.", "Our DFT code, HSE06 single point with band energies (8 atoms, 75 k-points, bands at 4 k-points): 73 s on 16 vCPUs (AMD EPYC).", "Our DFT code, r²SCAN DFPT Γ-point phonons, permittivity and Born charges with their ground state (8 atoms, 75 k-points, 7×7×7 k-mesh for the density and further k-points of its own for the field's response): 46 s on 16 vCPUs (AMD EPYC).", "pydefect, finite-size charge corrections, 23 runs: 2 to 3 s each on 4 vCPUs, summing to 57 s.", "Its runs, timed or not, include those on the perfect crystal, and the semilocal search for the defect's structures."]}}